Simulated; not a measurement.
{"formula": "Hf3ZrC4", "space_group": "Pm-3m", "property": "optical response and colour of a metal", "method": {"name": "r²SCAN", "program": "dft", "known_error": "In our tests on 21 metals, its reflectance near 633 nm missed the measured one by 4 percentage points in the median, but by 19 to 28 in copper, TiN and AuAl₂, and in an earlier test by 38 in VN."}, "notes": ["The spectrum is that of independent particles, without local fields or spin–orbit coupling. The free electrons' damping isn't calculated, but taken as 0.1 eV. The transitions between bands are smeared by 0.1 eV, and their lifetimes, which would smooth peaks and dips, are left out.", "A reflectance is a flat surface's at normal incidence, and the colour is that of its mirror reflection in daylight. They and ε are means over polarisations. The film is free-standing and has that mean ε, and the sunlight is AM1.5G. The sphere is far smaller than the wavelength, and a value for a range is a mean over photon energy.", "The lowest plasmon is taken as the first energy at which ε₁ rises through zero with an ε₂ under 2, or under 5 if that zero is sharp. The strongest peak of energy loss can lie far higher. Over 8 eV ε₁ often grazes zero, so the plasmon can be many eV wide, and another zero could have counted. Its energy hasn't been tested against measurement."], "values": {"unscreened_plasma_energy_of_free_electrons_eV": 3.33, "lowest_plasmon_eV": 16.42, "interband_onset_eV": null, "reflectance_percent": {"450 nm": 39, "550 nm": 43, "633 nm": 46, "650 nm": 46}, "permittivity_at_633_nm": {"ε1": 3.1, "ε2": 15}, "interband_ε2": {"0.5 eV": 27, "0.75 eV": 30, "1 eV": 25, "1.25 eV": 20, "1.5 eV": 17, "2 eV": 14, "3 eV": 10, "5 eV": 8.8}, "colour_CIELAB": {"L*": 72, "a*": 1, "b*": 4, "C*": 4}, "sunlight_absorbed_by_an_opaque_piece_percent": 52, "daylight_through_a_10_nm_film_percent": 33, "absorption_of_a_small_sphere_in_water_um2_per_um3": {"400 to 700 nm": 17, "700 to 1350 nm": 6.8}, "mean_interband_ε2_from_800_to_2500_nm": 24}, "structure": {"cell": {"a": 4.658}, "sites": [["Hf", "3c", 0, 0.5, 0.5], ["Zr", "1a", 0, 0, 0], ["C", "1b", 0.5, 0.5, 0.5], ["C", "3d", 0.5, 0, 0]], "relaxed_in": "r²SCAN", "starting_structure": "a calculated one from the Alexandria database"}, "ground_state": {"method": "r²SCAN", "program": "dft", "energy_above_hull_meV_per_atom": 4, "magnetic_order": "none"}, "notes_on_the_results": {"notes": ["The mean ε₁ first rises through zero at 0.70 eV, but with an ε₂ of 34 that is too damped to count as a plasmon. The lowest zero that is sharp, or has little loss, is the plasmon at 16.42 eV.", "The mean ε₂ of the transitions between bands is already over 1 at 0.3 eV, the lowest energy that is looked at, so no onset is given. A clear window, in which it stays under 1 just above the plasmon, is looked for only where the plasmon lies under 5 eV.", "The absorption of a small sphere of it in water has no strong, clear peak between 0.5 and 5 eV, but rises to 36 μm² per μm³ by 5 eV. The sphere's plasmon needs ε₁ near −3.5 and a small ε₂."]}, "run_times": {"this_property": ["r²SCAN single point with independent-particle optics (8 atoms, 686 k-points, 53 empty bands): 4.3 min on 4 vCPUs (AMD EPYC)."]}}